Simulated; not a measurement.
{"formula": "LaAg3S3", "space_group": "R-3", "property": "Seebeck coefficient against doping and temperature", "of": {"carriers": "holes"}, "method": {"name": "Boltzmann equation at a constant relaxation time, on r²SCAN's bands with spin–orbit coupling", "program": "The DFT code and BoltzTraP2 26.3.1", "known_error": "In our only tests with gaps over 1 eV in r²SCAN, on three oxides and TiCoSb, whose gaps reach 2.2 eV, it fell short of all 14 measured coefficients, typically by a third."}, "notes": ["BoltzTraP2 interpolated the bands from 108 k-points that symmetry leaves distinct, and misses further points near the edges by about 3 meV.", "Each mass is that of one parabolic band with as many holes and the same conductivity or Seebeck coefficient.", "The values without an axis are for grains of all orientations side by side.", "While one sign of carrier conducts, the coefficient depends on how the relaxation time changes with energy, and not on its length. The second set of values has scattering in proportion to the density of states, which in doped crystals missed measurements by more, nearly always falling short, and sometimes had the wrong sign.", "Doping only moves the Fermi level in the static crystal's bands, which is crude at 10²¹ per cm³. Phonon drag and polarons are left out, and whether the crystal can be so doped or so heated isn't calculated.", "The remaining notes are on the crystal's structure and ground state.", "r²SCAN puts Cu's and Ag's filled d levels too high, so such a compound's gap is typically 0.6 to 1.1 eV too narrow, and can close."], "caution": "Some of these results are doubtful; see the notes after them.", "structure": {"cell": {"a": 7.349, "c": 20.6}, "sites": [["Ag", "18f", 0.0022, 0.3215, 0.1234], ["La", "6c", 0, 0, 0.3337], ["S", "18f", 0.0016, 0.348, 0.9212]], "relaxed_in": "r²SCAN", "starting_structure": "a calculated one from the Alexandria database"}, "values": {"net_doping_per_cm3": [1e+18, 1e+19, 1e+20, 1e+21], "seebeck_coefficient_microvolt_per_K": {"300 K": [660, 463, 274, 115], "600 K": [752, 554, 357, 165], "900 K": [789, 591, 393, 196]}, "seebeck_coefficient_with_scattering_by_density_of_states_microvolt_per_K": {"300 K": [561, 364, 179, 64], "600 K": [679, 481, 286, 111], "900 K": [723, 537, 340, 150]}, "seebeck_coefficient_by_axis_microvolt_per_K": {"a": {"300 K": [650, 453, 264, 113], "600 K": [749, 551, 354, 165], "900 K": [789, 591, 393, 197]}, "c": {"300 K": [690, 492, 300, 120], "600 K": [760, 561, 363, 166], "900 K": [790, 591, 393, 194]}}, "conductivity_over_relaxation_time_1e18_per_ohm_m_s": {"300 K": [0.018, 0.18, 1.7, 15], "600 K": [0.013, 0.13, 1.3, 12], "900 K": [0.0098, 0.098, 0.97, 8.8]}, "conductivity_over_relaxation_time_by_axis_1e18_per_ohm_m_s": {"a": {"300 K": [0.02, 0.2, 1.9, 15], "600 K": [0.014, 0.14, 1.4, 12], "900 K": [0.01, 0.1, 1.0, 9.2]}, "c": {"300 K": [0.014, 0.14, 1.4, 14], "600 K": [0.012, 0.12, 1.2, 11], "900 K": [0.0089, 0.089, 0.88, 8.1]}}, "undoped_seebeck_coefficient_microvolt_per_K": {"900 K": -712}, "undoped_seebeck_coefficient_with_scattering_by_density_of_states_microvolt_per_K": {"900 K": -891}, "undoped_seebeck_coefficient_by_axis_microvolt_per_K": {"a": {"900 K": -674}, "c": {"900 K": -772}}, "undoped_conductivity_over_relaxation_time_1e18_per_ohm_m_s": {"900 K": 0.00035}, "undoped_conductivity_over_relaxation_time_by_axis_1e18_per_ohm_m_s": {"a": {"900 K": 0.00032}, "c": {"900 K": 0.00042}}, "undoped_carriers_of_each_sign_per_cm3": {"900 K": 4000000000000000.0}, "fermi_level_below_the_valence_band_top_eV": {"300 K": [-0.13, -0.07, 0.0, 0.08], "600 K": [-0.33, -0.21, -0.09, 0.05], "900 K": [-0.55, -0.37, -0.19, 0.0]}, "conductivity_mass_in_electron_masses": {"300 K": [1.6, 1.6, 1.6, 1.9], "600 K": [2.1, 2.1, 2.2, 2.4], "900 K": [2.9, 2.9, 2.9, 3.2]}, "seebeck_mass_in_electron_masses": {"300 K": [3.6, 3.7, 3.8, 4.3], "600 K": [3.7, 3.7, 3.7, 3.5], "900 K": [3.3, 3.3, 3.3, 3.1]}, "highest_power_factor_over_relaxation_time_1e10_W_per_m_K2_s": {"300 K": 21, "600 K": 32, "900 K": 34}, "doping_at_that_power_factor_per_cm3": {"300 K": 7e+20, "600 K": 8e+20, "900 K": 1e+21}, "seebeck_coefficient_at_that_power_factor_microvolt_per_K": {"300 K": 142, "600 K": 181, "900 K": 196}, "gap_of_these_bands_eV": 1.65}, "ground_state": {"method": "r²SCAN", "program": "dft", "energy_above_hull_meV_per_atom": 37, "magnetic_order": "none"}, "notes_on_the_results": {"notes": ["The bands have a gap of 1.65 eV, against a gap of 1.66 eV without spin–orbit coupling. r²SCAN puts empty f bands too low and filled ones too high, so these results would be unreliable if the narrow f bands of La lay near a band edge, which this calculation doesn't tell.", "Within 0.3 eV of their top, the valence bands have maxima at Γ (one valley, shared by 2 bands) and at a point near k = (0, 0.08, 0.02) (one valley, 0.13 eV lower). Here k is in the reciprocal axes of the conventional cell. Valleys with a barrier of under 15 meV between them count as one.", "At 900 K and light doping, the undoped crystal's own electrons and holes shrink the second set's values, which then hang on the gap.", "The undoped values hang on the gap, and the coefficient above all on the assumption that electrons and holes have the same relaxation time. At 900 K they hold only for a perfect crystal, since a real one's defects can outnumber so few carriers. At 900 K the coefficient can be tens of μV/K off, since the sums count no state over 18 kT from the Fermi level. At 300 and 600 K the gap is too wide for the sums to give them.", "The highest power factor is sought among the dopings of 10¹⁷ to 10²¹ per cm³ that give the coefficient the carriers' own sign, and leave the Fermi level within 0.5 eV of the gap. At 900 K it is still rising at one of those limits."]}, "run_times": {"this_property": ["r²SCAN+SOC single point with band energies, 3 runs (14 atoms, 3×3×3 k-mesh): from 14 s (bands at 23 k-points) to 31 s (bands at 76 k-points) on 16 vCPUs (AMD EPYC), summing to 60 s.", "BoltzTraP2, band interpolation and Boltzmann transport (14 atoms, 11 bands, 108 irreducible k-points): 3 s on 4 vCPUs (AMD EPYC).", "BoltzTraP2, band interpolation and search for valleys (14 atoms, 11 bands, 108 irreducible k-points): 2 s on 4 vCPUs (AMD EPYC).", "Together these used 16 vCPU-minutes."]}}